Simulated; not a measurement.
{"formula": "BaPtF", "space_group": "R-3m", "property": "Seebeck coefficient against doping and temperature", "of": {"carriers": "electrons"}, "method": {"name": "Boltzmann equation at a constant relaxation time, on r²SCAN's bands with spin–orbit coupling", "program": "The DFT code and BoltzTraP2 26.3.1", "known_error": "In our tests on 18 doped crystals with gaps under 1 eV in r²SCAN, it missed 76 measured coefficients by 24 μV/K in the median, and nine in ten by under 100. Our checks add no k-points between the lines that a note describes, so a value can occasionally be off by several times what they show, above all where many bands cross near an edge, as in a supercell."}, "notes": ["The undoped values hang on the gap, and the coefficient above all on the assumption that electrons and holes have the same relaxation time. At 300 K they hold only for a perfect crystal, since a real one's defects can outnumber so few carriers.", "Each mass is that of one parabolic band with as many electrons and the same conductivity or Seebeck coefficient. Those are of the electrons alone, and count the undoped crystal's own among them.", "The values without an axis are for grains of all orientations side by side.", "While one sign of carrier conducts, the coefficient depends on how the relaxation time changes with energy, and not on its length. The second set of values has scattering in proportion to the density of states, which in doped crystals missed measurements by more, nearly always falling short, and sometimes had the wrong sign.", "Doping only moves the Fermi level in the static crystal's bands, which is crude at 10²¹ per cm³. Phonon drag and polarons are left out, and whether the crystal can be so doped or so heated isn't calculated."], "caution": "Some of these results are doubtful; see the notes after them.", "values": {"net_doping_per_cm3": [1e+18, 1e+19, 1e+20, 1e+21], "seebeck_coefficient_microvolt_per_K": {"300 K": [-362, -176, -52, null], "600 K": [-328, -257, -100, null], "900 K": [-210, -228, -143, null]}, "seebeck_coefficient_with_scattering_by_density_of_states_microvolt_per_K": {"300 K": [-315, -134, -27, null], "600 K": [-344, -208, -58, null], "900 K": [-243, -214, -85, null]}, "seebeck_coefficient_by_axis_microvolt_per_K": {"a": {"300 K": [-362, -177, -53, null], "600 K": [-309, -258, -103, null], "900 K": [-189, -219, -148, null]}, "c": {"300 K": [-361, -175, -49, null], "600 K": [-393, -255, -92, null], "900 K": [-292, -261, -124, null]}}, "conductivity_over_relaxation_time_1e18_per_ohm_m_s": {"300 K": [0.077, 0.76, 6.7, null], "600 K": [0.15, 0.73, 6.5, null], "900 K": [0.87, 1.2, 6.2, null]}, "conductivity_over_relaxation_time_by_axis_1e18_per_ohm_m_s": {"a": {"300 K": [0.087, 0.86, 7.7, null], "600 K": [0.17, 0.83, 7.5, null], "900 K": [1.0, 1.4, 7.3, null]}, "c": {"300 K": [0.056, 0.55, 4.7, null], "600 K": [0.1, 0.52, 4.5, null], "900 K": [0.54, 0.78, 4.1, null]}}, "undoped_seebeck_coefficient_microvolt_per_K": {"300 K": -602, "600 K": -294, "900 K": -206}, "undoped_seebeck_coefficient_with_scattering_by_density_of_states_microvolt_per_K": {"300 K": -771, "600 K": -373, "900 K": -246}, "undoped_seebeck_coefficient_by_axis_microvolt_per_K": {"a": {"300 K": -542, "600 K": -259, "900 K": -183}, "c": {"300 K": -820, "600 K": -423, "900 K": -295}}, "undoped_conductivity_over_relaxation_time_1e18_per_ohm_m_s": {"300 K": 0.00041, "600 K": 0.11, "900 K": 0.84}, "undoped_conductivity_over_relaxation_time_by_axis_1e18_per_ohm_m_s": {"a": {"300 K": 0.00048, "600 K": 0.13, "900 K": 1.0}, "c": {"300 K": 0.00027, "600 K": 0.071, "900 K": 0.52}}, "undoped_carriers_of_each_sign_per_cm3": {"300 K": 4700000000000000.0, "600 K": 1.4e+18, "900 K": 1.1e+19}, "fermi_level_above_the_conduction_band_bottom_eV": {"300 K": [-0.04, 0.03, 0.2, null], "600 K": [-0.11, -0.01, 0.19, null], "900 K": [-0.07, -0.04, 0.16, null]}, "conductivity_mass_in_electron_masses": {"300 K": [0.37, 0.37, 0.42, null], "600 K": [0.39, 0.39, 0.43, null], "900 K": [0.42, 0.42, 0.46, null]}, "seebeck_mass_in_electron_masses": {"300 K": [0.36, 0.36, 0.38, null], "600 K": [0.37, 0.37, 0.39, null], "900 K": [0.39, 0.39, 0.41, null]}, "highest_power_factor_over_relaxation_time_1e10_W_per_m_K2_s": {"300 K": 2.5, "600 K": 7.1, "900 K": 21}, "doping_at_that_power_factor_per_cm3": {"300 K": 2e+19, "600 K": 5e+20, "900 K": 7e+20}, "seebeck_coefficient_at_that_power_factor_microvolt_per_K": {"300 K": -131, "600 K": -52, "900 K": -87}, "with_a_coefficient_of_at_least_100_microvolt_per_K": {"highest_power_factor_over_relaxation_time_1e10_W_per_m_K2_s": {"600 K": 6.8, "900 K": 14}, "doping_at_that_power_factor_per_cm3": {"600 K": 6e+19, "900 K": 2e+20}, "seebeck_coefficient_at_that_power_factor_microvolt_per_K": {"600 K": -133, "900 K": -101}}, "gap_of_these_bands_eV": 0.49}, "structure": {"cell": {"a": 4.382, "c": 25.036}, "sites": [["Ba", "6c", 0, 0, 0.0934], ["Pt", "6c", 0, 0, 0.3346], ["F", "6c", 0, 0, 0.2007]], "relaxed_in": "r²SCAN", "starting_structure": "a calculated one from the Alexandria database"}, "ground_state": {"method": "r²SCAN", "program": "dft", "energy_above_hull_meV_per_atom": 66, "magnetic_order": "none"}, "notes_on_the_results": {"notes": ["The undoped crystal's own electrons and holes change the coefficient by 10 μV/K or more up to 10¹⁸ per cm³ at 600 K and up to 10¹⁹ at 900 K, and the second set's often at heavier doping and lower temperature too. Those values hang on the gap, and on giving electrons and holes the same relaxation time. r²SCAN usually makes a gap too narrow. HSE06 gives these bands a gap of 0.75 eV.", "The bands have a gap of 0.49 eV, against a gap of 0.54 eV without spin–orbit coupling.", "Within 0.3 eV of their bottom, the conduction bands have minima at the zone-boundary point k = (0, 0, 1.5) (one valley). Here k is in the reciprocal axes of the conventional cell. Valleys with a barrier of under 15 meV between them count as one. Where two bands cross, the interpolation can make the crossing look like a valley.", "The sums count the calculated bands' states within 1.2 eV of the band edges, with BoltzTraP2's limit on the Fermi function's argument (fd._FD_XMAX) set to 60. For the second set, our script finds the mean squared velocity at each energy in bins of 0.005 meV, on up to eight randomly shifted k-meshes.", "BoltzTraP2 interpolated the bands from 814 k-points that symmetry leaves distinct, and misses further points near the edges by about 1 meV. The crystal's lattice planes lie up to 8.3 Å apart, so each k-point near a band edge was put on a line of 16 across the zone, at right angles to those planes. As a check, the sums were repeated with lines of half as many, and with a Fourier series that is smoother from one line to the next, each time with other random shifts. That changes the given tables of Seebeck coefficients and conductivities by 1% or less, with a coefficient's size taken as at least 86 μV/K and at most 500.", "A null Seebeck coefficient at one doping is where the Fermi level would lie over 0.5 eV beyond the gap, which wasn't calculated.", "The highest power factor is sought among the dopings of 10¹⁷ to 10²¹ per cm³ that give the coefficient the carriers' own sign, and leave the Fermi level within 0.5 eV of the gap. At 600 and 900 K it is still rising at one of those limits. At 600 and 900 K its coefficient is under 100 μV/K in size, so the carriers' own conduction of heat would leave a poor thermoelectric.", "The remaining notes are on the crystal's structure and ground state.", "In our tests on compounds of Rh, Ir, Pd, Pt or Au with oxygen or a halogen, so narrow a gap in r²SCAN was typically 45 to 65% narrower than HSE06's, which may itself be too wide."]}, "run_times": {"this_property": ["r²SCAN+SOC single point with band energies, 3 runs (6 atoms, 196 k-points): from 10 s (bands at 42 k-points) to 19 s (bands at 144 k-points) on 16 vCPUs (Intel Xeon), summing to 40 s.", "r²SCAN+SOC single point with band energies, 3 runs (6 atoms, 196 k-points, bands at 213 k-points): 52 to 74 s each on 4 vCPUs (Intel Xeon), summing to 3.2 min.", "BoltzTraP2, band interpolation and Boltzmann transport, 3 runs (6 atoms, 5 bands): from 9 s to 10 s (both of those: 814 irreducible k-points) on 4 vCPUs (AMD EPYC), summing to 28 s.", "BoltzTraP2, band interpolation and search for valleys (6 atoms, 5 bands, 181 irreducible k-points): 3 s on 4 vCPUs (AMD EPYC).", "Together these used 26 vCPU-minutes."]}}